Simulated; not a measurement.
{"formula": "BiP2O7", "space_group": "P2_1", "property": "band gap", "method": {"name": "HSE06, without phonons or spin–orbit coupling, but for the values that name the coupling", "program": "dft", "known_error": "In our tests HSE06 closed several narrow gaps, of up to 0.3 eV, and an optical one of 0.75 eV. A zero can also be false where the real crystal has a lower symmetry."}, "notes": ["The calculation keeps the crystal's symmetry, so it could miss a gap that needs orbitals or charges to order, or atoms to pair."], "caution": "The crystal's structure or ground state is in some doubt; see the notes after the results.", "values": {"band_gap_eV": 0.0, "band_gap_with_spin_orbit_eV": 0.0}, "structure": {"cell": {"a": 5.112, "b": 8.582, "c": 7.368, "beta": 110.18}, "sites": [["Bi", "2a", 0.2161, 0, 0.2247], ["P", "2a", 0.2009, 0.7313, 0.5975], ["P", "2a", 0.4073, 0.3168, 0.0176], ["O", "2a", 0.0592, 0.2002, 0.3507], ["O", "2a", 0.1102, 0.8286, 0.4145], ["O", "2a", 0.2171, 0.4583, 0.9731], ["O", "2a", 0.2582, 0.1609, 0.9982], ["O", "2a", 0.3572, 0.5833, 0.5855], ["O", "2a", 0.3995, 0.8102, 0.1007], ["O", "2a", 0.4058, 0.842, 0.76]], "relaxed_in": "r²SCAN", "starting_structure": "a calculated one from the Alexandria database"}, "ground_state": {"method": "r²SCAN", "program": "dft", "energy_above_hull_meV_per_atom": 109, "band_gap_eV": 0.0, "band_gap_with_spin_orbit_eV": 0.0, "magnetic_order": "none"}, "notes_on_the_results": {"notes": ["The valence and conduction bands overlap, by at least 0.34 eV.", "When HSE06 is made self-consistent with spin–orbit coupling, any gap is still under 0.05 eV.", "The remaining notes are on the crystal's structure and ground state.", "By the formula's charges, its Bi has a partly filled s shell, so in the real crystal those ions may split into two valences and open a gap. In our tests BaBiO₃, SrBiO₃ and BiO₂ were metals with one Bi site, but had gaps in lower forms with two."]}, "run_times": {"this_property": ["HSE06 single point with band energies (20 atoms, 48 k-points, bands at 9 k-points): 44 s on 16 vCPUs (AMD EPYC).", "HSE06+SOC single point with band energies (20 atoms, 48 k-points, bands at 1 k-point): 2.7 min on 32 vCPUs (AMD EPYC).", "Together these used 99 vCPU-minutes."]}}